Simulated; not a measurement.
{"formula": "Ta2RhPt6", "space_group": "C2/m", "property": "Bader charges", "method": {"name": "r²SCAN, with Bader's analysis of the density", "program": "our DFT code", "known_error": "In our tests on over 100 crystals, our DFT code's and VASP's mean charges of an element differed by 0.01 e in the median, and by about 0.3 e at most, in perchlorates, where our DFT code's match a calculation with all the electrons."}, "notes": ["Sites are numbered by element in the order of the structure's list, and are given only where an element's atoms differ by 0.05 e or more.", "A Bader charge is not an oxidation state: in a salt it's usually smaller, and in an alloy it also counts how the atoms share the space.", "Our own script averages the atoms' charges, and gives any maximum of the density on a bond between two like atoms of a non-metal or metalloid to those atoms.", "Electrons between the atoms, as in an electride, count as an atom's unless the density has a maximum there.", "The values leave out spin–orbit coupling."], "structure": {"cell": {"a": 11.986, "b": 3.886, "c": 6.295, "beta": 108.31}, "sites": [["Ta", "4i", 0.4411, 0, 0.6801], ["Rh", "2a", 0, 0, 0], ["Pt", "4i", 0.1019, 0, 0.6662], ["Pt", "4i", 0.2182, 0, 0.3384], ["Pt", "4i", 0.3356, 0, 0.9958]], "relaxed_in": "r²SCAN", "starting_structure": "a calculated one from the Alexandria database"}, "values": {"mean_charges_e": {"Ta": 1.77, "Rh": -0.27, "Pt": -0.54}, "charges_of_unlike_sites_e": {"Pt1": -0.67, "Pt2": -0.52, "Pt3": -0.44}, "mean_basin_volumes_Å3": {"Ta": 11.8, "Rh": 14.3, "Pt": 16.9}}, "ground_state": {"method": "r²SCAN", "program": "our DFT code", "energy_above_hull_meV_per_atom": 35, "magnetic_order": "none"}, "run_times": {"this_property": ["Our DFT code, r²SCAN single point with Bader charges (9 atoms, 720 k-points): 18 s on 16 vCPUs (AMD EPYC)."]}}